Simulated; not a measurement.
{"formula": "Y3Ru2Ag", "space_group": "P4/mmm", "property": "Bader charges", "method": {"name": "r²SCAN, with Bader's analysis of the density", "program": "our DFT code", "known_error": "In our tests on over 100 crystals, our DFT code's and VASP's mean charges of an element differed by 0.01 e in the median, and by about 0.3 e at most, in perchlorates, where our DFT code's match a calculation with all the electrons."}, "notes": ["A Bader charge is not an oxidation state: in a salt it's usually smaller, and in an alloy it also counts how the atoms share the space.", "Our own script averages the atoms' charges, and gives any maximum of the density on a bond between two like atoms of a non-metal or metalloid to those atoms.", "Electrons between the atoms, as in an electride, count as an atom's unless the density has a maximum there."], "structure": {"cell": {"a": 3.417, "c": 10.797}, "sites": [["Y", "1a", 0, 0, 0], ["Y", "2g", 0, 0, 0.3099], ["Ru", "2h", 0.5, 0.5, 0.1628], ["Ag", "1d", 0.5, 0.5, 0.5]], "relaxed_in": "r²SCAN", "starting_structure": "a calculated one from the Alexandria database"}, "values": {"mean_charges_e": {"Y": 1.52, "Ru": -1.73, "Ag": -1.1}, "mean_basin_volumes_Å3": {"Y": 15.3, "Ru": 26.2, "Ag": 27.8}}, "ground_state": {"method": "r²SCAN", "program": "our DFT code", "energy_above_hull_meV_per_atom": 0, "magnetic_order": "none"}, "run_times": {"this_property": ["Our DFT code, r²SCAN single point with Bader charges (6 atoms, 726 k-points): 16 s on 4 vCPUs (AMD EPYC)."]}}